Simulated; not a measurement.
{"formula": "AgAu4Al", "space_group": "Cmmm", "property": "optical response and colour of a metal", "method": {"name": "r²SCAN", "program": "dft", "known_error": "In our tests on 21 metals, its reflectance near 633 nm missed the measured one by 4 percentage points in the median, but by 19 to 28 in copper, TiN and AuAl₂, and in an earlier test by 38 in VN."}, "notes": ["The spectrum is that of independent particles, without local fields or spin–orbit coupling. The free electrons' damping isn't calculated, but taken as 0.1 eV. The transitions between bands are smeared by 0.1 eV, and their lifetimes, which would smooth peaks and dips, are left out.", "A reflectance is a flat surface's at normal incidence, and the colour is that of its mirror reflection in daylight. They and ε are means over polarisations. The film is free-standing and has that mean ε, and the sunlight is AM1.5G. The sphere is far smaller than the wavelength, and a value for a range is a mean over photon energy.", "r²SCAN puts the filled d bands of Au too high, so any transitions from them begin too low, in a true metal by some tenths of an eV.", "The lowest plasmon is taken as the first energy at which ε₁ rises through zero with an ε₂ under 2, or under 5 if that zero is sharp."], "values": {"unscreened_plasma_energy_of_free_electrons_eV": 6.91, "least_unscreened_plasma_energy_over_polarisations_eV": 6.66, "polarisation_of_plasmon_and_onset": "none, as they are those of the mean ε", "lowest_plasmon_eV": null, "interband_onset_eV": null, "reflectance_percent": {"450 nm": 57, "550 nm": 75, "633 nm": 80, "650 nm": 81}, "permittivity_at_633_nm": {"ε1": -16, "ε2": 9.2}, "interband_ε2": {"0.5 eV": 101, "0.75 eV": 50, "1 eV": 28, "1.25 eV": 18, "1.5 eV": 14, "2 eV": 8.2, "3 eV": 6.7, "5 eV": 4.3}, "plasmonic_quality_−ε1/ε2_at_633_nm": 1.8, "colour_CIELAB": {"L*": 89, "a*": -1, "b*": 13, "C*": 13}, "sunlight_absorbed_by_an_opaque_piece_percent": 21, "daylight_through_a_10_nm_film_percent": 39, "width_of_hyperbolic_range_eV": 0.0, "absorption_of_a_small_sphere_in_water_um2_per_um3": {"400 to 700 nm": 26, "700 to 1350 nm": 2.2}, "mean_interband_ε2_from_800_to_2500_nm": 36}, "structure": {"cell": {"a": 4.271, "b": 23.513, "c": 4.301}, "sites": [["Ag", "4i", 0, 0.2905, 0], ["Au", "2a", 0, 0, 0], ["Au", "2c", 0.5, 0, 0.5], ["Au", "4i", 0, 0.1251, 0], ["Au", "4j", 0, 0.2091, 0.5], ["Au", "4j", 0, 0.3741, 0.5], ["Al", "4j", 0, 0.0649, 0.5]], "relaxed_in": "r²SCAN", "starting_structure": "a calculated one from the Alexandria database"}, "ground_state": {"method": "r²SCAN", "program": "dft", "energy_above_hull_meV_per_atom": 23, "magnetic_order": "none"}, "notes_on_the_results": {"notes": ["The free electrons' plasma energy is 6.91 eV (6.7 along a, 7.0 along b and 7.1 along c). The mean ε₁ first rises through zero at 7.10 eV, but with an ε₂ of 3.0 that is too damped to count as a plasmon. With such a loss a zero counts only if its width is under a fifth of its energy, and this one's width is 4.81 eV. The mean ε has no plasmon up to 23 eV.", "The mean ε₂ of the transitions between bands is already over 1 at 0.3 eV, the lowest energy that is looked at, so no onset is given.", "At 633 nm, by axis, ε is −16 + 10i along a, −19 + 6.9i along b and −15 + 11i along c. Depending on the polarisation, it reflects 78% along a, 86% along b and 76% along c, a contrast of 10 points.", "The absorption of a small sphere of it in water has no strong, clear peak between 0.5 and 5 eV, but rises to 92 μm² per μm³ by 5 eV. The sphere's plasmon needs ε₁ near −3.5 and a small ε₂.", "From 7.03 eV to 7.15 eV, ε₁ is negative for one polarisation and positive for another. But to count as hyperbolic it has to be larger in size than ε₂ in both, and no such range is 0.05 eV wide. Within that stretch it comes nearest at 7.10 eV, where ε is −0.02 + 3.0i along a, −0.08 + 2.8i along b and 0.09 + 3.1i along c."]}, "run_times": {"this_property": ["r²SCAN single point with independent-particle optics (12 atoms, 280 k-points, 167 bands, k·p interpolation between the k-points): 1.9 min on 4 vCPUs (AMD EPYC)."]}}